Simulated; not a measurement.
{"property": "capture of carriers at a defect's level", "host": "α-Al₂O₃", "formula": "Al2O3", "space_group": "R-3c", "defect": "C on a site of Al next to N on a site of O", "symbol": "C_Al–N_O", "level": "(+1/0)", "series": ["Capture at the levels of C_Al–N_O in α-Al₂O₃", "Capture at the (+1/0) level of C_Al in α-Al₂O₃, alone and with a neighbouring defect", "Capture at the (+1/0) level of N_O in α-Al₂O₃, alone and with a neighbouring defect"], "method": "Every value is calculated by DFT, and not measured, in our plane-wave PAW DFT code. Each is under its method's name: the screened hybrid HSE06; DD-r²SCAN, which is r²SCAN with a share of 1/ε∞ = 0.322 of unscreened exact exchange; the middle-range hybrid HISS; or plain r²SCAN, whose gap is too narrow. The cell has 190 sites, on r²SCAN's lattice, with one mean-value k-point and smooth cutoffs centred on 510 eV (HSE06 and HISS) and 540 eV (DD-r²SCAN and r²SCAN). Each charge's start came from a search of many sites, shapes and spins in r²SCAN and HSE06, on an earlier build. HSE06 relaxed those starts. To find two states that a downhill path joins, one charge's structure is then given the other charge and relaxed. Each method relaxed both states at those spins, and followed each along the line through the minima, with closed shells kept unpolarised. Lower electronic states were searched for at both minima's structures, and not at the other points. The points take a looser SCF tolerance than the default, which moved a test's energy by under 0.2 meV. Where the carrier leaves its orbital on the defect, the difference of the two curves is extended as a straight line. Levels have Kumagai and Oba's correction (Phys. Rev. B 89, 195205), and count from that method's own band edges. The ions beyond the cell are added, as a second vibration that a point charge displaces, to the relaxation energies, Huang–Rhys factors, light, barriers and cross-sections. Cross-sections follow Alkauskas, Yan and Van de Walle (Phys. Rev. B 90, 075202), on each method's anharmonic curves. All take HSE06's electron–phonon coupling with the bands within 26 meV of the edge, uncorrected for the cell's charge, and a point charge's Sommerfeld factor at HSE06's harmonic mean mass. That analysis is by our own code. There is no spin–orbit coupling, dispersion term, vibrational entropy or narrowing of the gap by vibrations.", "lab_check": {"result": "This kind missed most of the marks that were set before it was compared with measurements. Only its levels passed. The figures are HSE06's, mostly for Si, Ge and GaN, and no gate oxide or silicon nitride was checked.", "levels": "Passed in HSE06 and DD-r²SCAN, and missed in the other two. 55 of 57 were found, and missed by 0.13 eV on average (10% of the gap), and by up to 0.67. DD-r²SCAN's missed by 0.13, HISS's by 0.18 and r²SCAN's by 0.28. Differences within a host missed by 0.14 eV, which is 90% of their mean size, though those over 0.2 eV had the right sign in 93% of pairs. The only three in oxides (Ga₂O₃ and ZnO) were all about 0.4 eV too shallow (34 to 71% of their depth). HSE06's gaps of GaN and AlN are 8% too narrow, and the other hybrids' 5 to 16% too wide. Oxides' gaps may be further off.", "relaxation_energies": "Missed. 20 were too large by 0.17 eV on average (53% of the measured mean), as an offset and not a factor, and the other hybrids' were larger still. In GaN about 0.07 eV of that comes from how the measured ones are defined. Changes within a host were good to 28%, and those over 0.1 eV had the right sign in 96% of pairs. Ten phonon energies were 37% too low, largely as they leave out the ions beyond the cell.", "light": "Missed. All 16 energies were too low, by 0.45 eV on average (17%; DD-r²SCAN's missed by 12% and HISS's by 11%) and by up to 1.3 in ZnO, though changes over 0.2 eV within a host all had the right sign. Ten widths in GaN were within 11% on average, but their order was unreliable.", "cross_sections": "Missed badly. 30 of 44 got a value. The 16 that release under three times their relaxation energy were off by a median factor of 10, and by up to 10⁵. The other 14 were off by a median factor of about 6,000, and by up to 10¹⁰ or more, nearly all too low, as were all 7 at attractive centres.", "barriers": "Missed. The cross-sections' own had a value for only 11, which missed by 0.02 eV on average, or as much as their size. Of the 16 classical barriers on the curves, 8 were under 0.1 eV, and the rest were 0.12 to 2.3 eV. So a high barrier or a small cross-section here doesn't show that the real capture is slow."}, "known_error": "A random sample, of 69 levels of 25 defects, was repeated in HSE06 in a cell about twice as large, at one k-point. In gaps over 2 eV the levels moved by 0.3% of the gap on average, the relaxation energies by 1.5% of their mean and the barriers by 5% of theirs. In narrower gaps those were 1.3%, 7% and 27%, the last mostly in a few cases. Cross-sections typically moved under twofold, but at worst by over 10⁵ (in Ge). By the later, fuller set of those repeats, about one in nine distances between the minima, and one in seven Huang–Rhys factors, moved by 10% or more. Searching 26 crossings in all coordinates changed their barriers by about 20% of their mean, and lowered 5 by over 0.1 eV. In a small cell, VASP's HSE06 repeated 172 sums of the two relaxation energies to 0.3% of their mean in the wider gaps, and to 0.5% in the narrower. In one more it ended in another electronic state, and was 55% higher. A barrier that rests on an extended curve is rough. Searching 61 defects again, with three times the random moves, found a lower state at 7 of their 183 stable charges (4%).", "definitions": "Q is the mass-weighted distance along the straight line from the higher charge's minimum (x = 0) to the lower's (x = 1). A charge's relaxation energy is its energy at the other's structure above its own minimum. Its phonon energy is from the cell's curvature along Q about that minimum, and its Huang–Rhys factor counts the phonons in its relaxation. A barrier on the curves is the least classical energy at which the two states meet, with the carrier at its band's edge. Tunnelling or a crossing off the line can make a real activation energy far lower, and a repulsive centre's field adds to it. Marcus's is (released − λ)²/4λ, for the mean relaxation energy λ, where the two are within twofold. A capture is inverted if it releases more than the final charge's relaxation energy. Light's energies are vertical ones, between the level and that band's edge. They're given where they lie in the gap and both charges keep the carrier on the defect, and don't show that it glows. A width is at half height, for a Gaussian. It takes one vibration along the line for all those in the cell, and so is narrower than they would give wherever soft and stiff ones both take part. A cross-section is for direct capture by many phonons alone, into one final structure, and is the coefficient over √(3kT/m), with the density-of-states mass. It leaves out capture through excited or hydrogen-like states, other vibrations, Auger capture and light, so a real one can be far larger. The carrier is taken to be in its band, though many oxides trap holes by themselves. A host's atom between the sites, with an empty site beside it, has sometimes just swung aside by about 1 Å, with its bonds whole. A small v is a vacancy.", "notes_with_values_in_HSE06_unless_they_name_another_method": ["Some of these results are doubtful; see the notes after them."], "band_gap_eV": {"HSE06": 8.11, "DD-r²SCAN": 10.15, "HISS": 9.45, "r²SCAN": 7.15}, "level_above_valence_band_eV": {"HSE06": 1.19, "DD-r²SCAN": 2.28, "HISS": 1.77, "r²SCAN": 0.57}, "distance_between_the_minima_u½Å": {"HSE06": 1.65, "DD-r²SCAN": 1.65, "HISS": 1.65, "r²SCAN": 1.49}, "longest_move_of_an_atom_Å": {"HSE06": 0.24, "DD-r²SCAN": 0.2, "HISS": 0.2, "r²SCAN": 0.22}, "part_of_each_relaxation_energy_from_ions_beyond_the_cell_eV": 0.39, "states": [{"charge": 1, "net_spin_μB": 1, "structure_in_HSE06": "One C lies 0.80 Å from a 6-fold site of Al, with 2 O at 1.30 Å and 1 N at 1.34 Å. One N lies 0.41 Å from a 4-fold site of O, with 1 C at 1.34 Å, 3 Al at 2.06 to 2.43 Å and 5 O at 2.29 to 2.65 Å. Those two atoms are 1.34 Å apart.", "relaxation_is_a_rough_one_from_an_extended_curve_in": "r²SCAN", "relaxation_energy_eV": {"HSE06": 1.17, "DD-r²SCAN": 1.57, "HISS": 1.57, "r²SCAN": 0.86}, "phonon_energy_meV": {"HSE06": 54, "DD-r²SCAN": 61, "HISS": 61, "r²SCAN": 50}, "Huang_Rhys_factor": {"HSE06": 18.0, "DD-r²SCAN": 23.0, "HISS": 23.0, "r²SCAN": 13.0}}, {"charge": 0, "net_spin_μB": 0, "structure_in_HSE06": "One C lies 0.89 Å from a 6-fold site of Al, with 1 N at 1.29 Å and 2 O at 1.35 Å. One N lies 0.30 Å from a 4-fold site of O, with 1 C at 1.29 Å, 3 Al at 1.94 to 2.14 Å and 2 O at 2.32 Å. Those two atoms are 1.29 Å apart.", "relaxation_energy_eV": {"HSE06": 1.55, "DD-r²SCAN": 1.72, "HISS": 1.72, "r²SCAN": 1.34}, "phonon_energy_meV": {"HSE06": 62, "DD-r²SCAN": 67, "HISS": 67, "r²SCAN": 61}, "Huang_Rhys_factor": {"HSE06": 22.0, "DD-r²SCAN": 23.0, "HISS": 23.0, "r²SCAN": 19.0}}], "electron_capture": {"reaction": "C_Al–N_O(+1) + e⁻ → C_Al–N_O(0)", "centre": "attractive", "energy_released_eV": {"HSE06": 6.92, "DD-r²SCAN": 7.87, "HISS": 7.68, "r²SCAN": 6.58}, "barrier_on_the_curves_eV": {"HSE06": "over 2.5", "DD-r²SCAN": "over 2.5", "HISS": "over 2.5", "r²SCAN": "over 2.5"}, "Marcus's_barrier_eV": {"HSE06": "over 2.5", "DD-r²SCAN": "over 2.5", "HISS": "over 2.5", "r²SCAN": "over 2.5"}, "emitted_light_eV": {"HSE06": 5.37, "DD-r²SCAN": 6.15, "HISS": 5.96, "r²SCAN": 5.24}, "its_width_at_0_K_eV": {"HSE06": 0.8, "DD-r²SCAN": 0.83, "HISS": 0.83, "r²SCAN": 0.77}, "absorbed_light_that_frees_the_carrier_eV": {"HSE06": 8.09, "DD-r²SCAN": 9.43, "HISS": 9.25}, "doubts_on_the_cross_section": "In HSE06 the capture releases over three times its relaxation energy, where one vibration gives far too little, and other routes usually take over. An attractive centre often captures much faster through its hydrogen-like states.", "direct_multiphonon_cross_section_at_300_K_cm²": {"HSE06": "under 1e-24", "DD-r²SCAN": "under 1e-24", "HISS": "under 1e-24", "r²SCAN": "under 1e-24"}, "in_HSE06": {"coupling_eV_per_u½Å": 0.012, "coupling_taken_at": "C_Al–N_O(+1)", "Sommerfeld_factor_at_300_K": 10.0}}, "hole_capture": {"reaction": "C_Al–N_O(0) + h⁺ → C_Al–N_O(+1)", "centre": "neutral", "energy_released_eV": {"HSE06": 1.19, "DD-r²SCAN": 2.28, "HISS": 1.77, "r²SCAN": 0.57}, "barrier_rests_on_an_extended_curve_in": "HSE06, DD-r²SCAN, HISS and r²SCAN", "barrier_on_the_curves_eV": {"HSE06": 0.0, "HISS": 0.01, "r²SCAN": 0.03}, "Marcus's_barrier_eV": {"HSE06": 0.01, "DD-r²SCAN": 0.06, "HISS": 0.0, "r²SCAN": 0.06}, "emitted_light_eV": {"DD-r²SCAN": 0.71, "HISS": 0.2}, "absorbed_light_that_frees_the_carrier_eV": {"HSE06": 2.75, "DD-r²SCAN": 4.0, "HISS": 3.48, "r²SCAN": 1.91}, "direct_multiphonon_cross_section_at_300_K_cm²": {"HSE06": 2e-15, "DD-r²SCAN": 2.4e-16, "HISS": 1.7e-15, "r²SCAN": 1e-15}, "its_range_among_the_hybrids_in_decades": 0.9, "in_HSE06": {"coupling_eV_per_u½Å": 0.017, "coupling_taken_at": "C_Al–N_O(+1)", "Sommerfeld_factor_at_300_K": 1.0, "coefficient_at_300_K_cm³_per_s": 1.6e-08, "cross_section_cm²": {"150 K": 3e-15, "450 K": 1.5e-15}, "its_activation_energy_near_300_K_eV": -0.02}}, "agreement_between_methods": {"the_level_lies": {"in the gap's lower half": "HSE06, DD-r²SCAN, HISS and r²SCAN"}, "the_lower_barrier_on_the_curves_is": {"the hole's": "HSE06, DD-r²SCAN, HISS and r²SCAN"}, "the_electron's_capture_is": {"inverted": "HSE06, DD-r²SCAN, HISS and r²SCAN"}, "the_hole's_capture_is": {"inverted": "HSE06, DD-r²SCAN and HISS", "not inverted": "r²SCAN"}, "range_of_λ_among_the_hybrids_as_percent_of_its_mean": 18}, "atoms_in_HSE06": {"orbital_that_takes_the_carrier": "By Löwdin's projections at x = 0.5 and one k-point, which can make like atoms differ, it has 47% on N1 (mostly p) and 22% on O3 (mostly p), and 1% on the half of the atoms that is furthest from the defect.", "bonds_and_near_distances_that_change_most_Å_from_+1_to_0": ["N1–O3 2.50 → 2.83", "Al3–N1 2.433 → 2.102", "Al1–N1 2.055 → 1.937", "Al6–O6 2.026 → 1.939", "O2–Al4 2.293 → 2.215", "Al5–O3 1.929 → 1.863", "Al3–O7 1.783 → 1.847"], "columns": "atom | place at x = 0, in Å from the defect's middle | move to x = 1, in Å | moments at x = 0 and 1, in μB | Bader charges likewise", "nearest_atoms": ["C1 | 0.33 0.58 0.05 | -0.09 -0.08 0.09 | 0.04 0.00 | 2.07 1.98", "N1 | -0.33 -0.58 -0.05 | -0.11 -0.02 0.21 | 0.55 0.00 | -1.26 -1.75", "O1 | -0.32 1.70 0.16 | -0.03 0.01 -0.01 | 0.04 0.00 | -1.41 -1.43", "O2 | 1.64 0.58 0.10 | -0.05 -0.05 0.06 | 0.01 0.00 | -1.42 -1.42", "Al1 | 0.34 -2.22 0.98 | -0.01 0.03 -0.04 | 0.02 0.00 | 2.58 2.58", "Al2 | -2.04 -0.73 -1.32 | 0.01 0.01 0.05 | 0.01 0.00 | 2.58 2.58", "Al3 | -2.20 -0.84 1.49 | 0.09 0.03 -0.06 | 0.02 0.00 | 2.58 2.58", "O3 | 1.04 -0.79 -2.12 | 0.05 0.00 -0.08 | 0.19 0.00 | -1.55 -1.71", "O4 | -1.27 0.57 -2.23 | 0.01 -0.01 0.02 | 0.00 0.00 | -1.71 -1.71", "O5 | 1.05 1.91 -2.19 | 0.01 -0.01 -0.01 | 0.00 0.00 | -1.70 -1.71", "O6 | -1.36 0.61 2.26 | -0.03 0.05 0.06 | 0.02 0.00 | -1.71 -1.73", "Al4 | 2.71 -0.89 1.49 | -0.03 0.01 -0.02 | 0.00 0.00 | 2.58 2.58", "Al5 | 0.27 0.58 -3.25 | 0.02 -0.02 0.02 | 0.00 0.00 | 2.59 2.59", "O7 | -3.79 -0.93 2.28 | 0.04 0.00 -0.02 | 0.00 0.00 | -1.73 -1.73", "Al6 | -2.10 1.92 3.62 | 0.00 0.00 0.00 | 0.00 0.00 | 2.59 2.59", "O8 | 1.76 -2.22 -4.26 | 0.01 -0.02 -0.03 | 0.01 0.00 | -1.72 -1.73"]}, "curves_in_HSE06": {"columns": "x | Q in u½Å | the cell's energy in eV above its own minimum, of C_Al–N_O(+1) | of C_Al–N_O(0). Brackets mark a point that the curve leaves out, as one charge's electrons are changing their state there or before it, and a dash one that wasn't obtained.", "points": ["-1.59 | -2.63 | 2.613 | 7.661", "-1.18 | -1.95 | 1.407 | 5.399", "-0.78 | -1.29 | 0.606 | 3.606", "-0.39 | -0.64 | 0.147 | 2.204", "0.00 | 0.00 | 0.000 | 1.156", "0.25 | 0.41 | 0.059 | 0.658", "0.50 | 0.83 | 0.228 | 0.297", "0.75 | 1.24 | 0.489 | 0.076", "1.00 | 1.65 | (0.774) | 0.000", "1.34 | 2.22 | (1.139) | 0.151", "1.68 | 2.77 | – | 0.620", "2.00 | 3.30 | – | 1.429", "2.31 | 3.82 | – | 2.642"]}, "host_crystal": {"primitive_cell_Å": ["-4.7596 0.0000 0.0000", "2.3798 -4.1219 0.0000", "-2.3798 1.3740 4.3321"], "supercell_matrix": [[-2, -3, -1], [0, 2, -1], [3, 0, -1]], "nearest_image_Å": 12.7, "means_over_directions_in_r²SCAN": {"optical_permittivity": 3.1, "static_permittivity": 10.1, "mean_longitudinal_optical_phonon_meV": 108}, "masses_of_one_band_and_valley_in_HSE06": {"electron": {"density_of_states": 0.38, "harmonic_mean": 0.38}, "hole": {"density_of_states": 2.1, "harmonic_mean": 0.9}}}, "notes_on_the_results": {"notes_with_values_in_HSE06_unless_they_name_another_method": ["C_Al–N_O(+1) is never the lowest charge (a negative U), by at least 0.34 eV: +4 and 0 are equal at 1.53 eV from the valence band's edge.", "In HSE06 the carrier changes its orbital on the defect between the minima. The curves keep to one orbital, so barriers beyond that change are less sure."]}, "run_times": ["HSE06 relaxation and search for lower electronic states in our DFT code, 3 runs (190 atoms): 21 to 37 s each on one H100.", "HSE06 in our DFT code: both charges' relaxations, the points of both curves, and the searches for lower electronic states (190 atoms): 162 s on one H100.", "HSE06 relaxation of the perfect supercell, and band edges in the primitive cell, in our DFT code (190 atoms): 22 s on one H200.", "HSE06 electron–phonon couplings with the band edges in our DFT code (190 atoms): 113 s on one H100.", "DD-r²SCAN in our DFT code: both charges' relaxations, the points of both curves, and the searches for lower electronic states (190 atoms): 218 s on one H100.", "DD-r²SCAN relaxation of the perfect supercell, and band edges in the primitive cell, in our DFT code (190 atoms): 14 s on one H200.", "HISS in our DFT code: both charges' relaxations, the points of both curves, and the searches for lower electronic states (190 atoms): 223 s on one H100.", "HISS relaxation of the perfect supercell, and band edges in the primitive cell, in our DFT code (190 atoms): 28 s on one H200.", "r²SCAN in our DFT code: both charges' relaxations, the points of both curves, and the searches for lower electronic states (190 atoms): 582 s on 32 vCPUs (Intel Xeon 6975P-C).", "r²SCAN relaxation of the perfect supercell, and band edges in the primitive cell, in our DFT code (190 atoms): 12 s on 32 vCPUs (AMD EPYC)."]}